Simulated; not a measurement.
{"formula": "La2Co5Zn5", "space_group": "Pmmm", "property": "electric field gradients and quadrupole couplings", "method": {"name": "r²SCAN", "program": "dft", "known_error": "In our tests on 74 crystals, none a known magnet or with a U, 83 quadrupole couplings lay typically 10% from the measured ones, but small ones can be far off, and in four salts with nearly degenerate d orbitals Fe's Mössbauer splittings were mostly 1.6 to 3 times too large."}, "notes": ["The gradients are for atoms at rest. Vzz is the tensor's principal value of largest size. A coupling is the size of eQVzz/h, for the isotope's tabulated quadrupole moment Q (Stone, IAEA, INDC(NDS)-0833, 2021). A site's number counts its element's sites in the structure's order.", "The gradients are those of the magnetic state, whose order, uneven filling of the orbitals or slight distortion can give a site a gradient or an asymmetry that the structure's symmetry forbids. Where it makes a site's atoms differ, the largest is given. An NQR line leaves out the hyperfine field of that order, which would split it.", "The remaining notes are on the crystal's structure and ground state.", "r²SCAN puts the magnetic metals Cr, Fe and Co too low in energy beside many of their compounds, so one that has been made can seem unstable, most of all where that element is among its competing phases.", "r²SCAN can give a metal moments that are too large, or that the real one lacks, and can choose the wrong order."], "caution": "Some of these results are doubtful; see the notes after them.", "values": {"sites": {"La1": {"Vzz_1e21_V_per_m2": 3.33, "asymmetry": 0.24, "isotope": "139La", "quadrupole_coupling_size_MHz": 16.6, "highest_NQR_line_MHz": 3.53}, "La2": {"Vzz_1e21_V_per_m2": 3.12, "asymmetry": 0.57, "isotope": "139La", "quadrupole_coupling_size_MHz": 15.6, "highest_NQR_line_MHz": 3.22}, "Co1": {"Vzz_1e21_V_per_m2": 3.98, "asymmetry": 0.37, "Vzz_axis": "along b", "isotope": "59Co", "quadrupole_coupling_size_MHz": 40.5, "highest_NQR_line_MHz": 8.55}, "Co2": {"Vzz_1e21_V_per_m2": -2.5, "asymmetry": 0.16, "Vzz_axis": "along a", "isotope": "59Co", "quadrupole_coupling_size_MHz": 25.4, "highest_NQR_line_MHz": 5.42}, "Zn1": {"Vzz_1e21_V_per_m2": 4.21, "asymmetry": 0.61, "isotope": "67Zn", "quadrupole_coupling_size_MHz": 12.4, "highest_NQR_line_MHz": 3.51}, "Zn2": {"Vzz_1e21_V_per_m2": -8.94, "asymmetry": 0.22, "isotope": "67Zn", "quadrupole_coupling_size_MHz": 26.4, "highest_NQR_line_MHz": 7.84}, "Zn3": {"Vzz_1e21_V_per_m2": -7.12, "asymmetry": 0.24, "isotope": "67Zn", "quadrupole_coupling_size_MHz": 21.0, "highest_NQR_line_MHz": 6.22}}}, "structure": {"cell": {"a": 4.17, "b": 5.072, "c": 9.136}, "sites": [["La", "1a", 0, 0, 0], ["La", "1g", 0, 0.5, 0.5], ["Co", "1d", 0.5, 0, 0.5], ["Co", "4v", 0.5, 0.2488, 0.2585], ["Zn", "1f", 0.5, 0.5, 0], ["Zn", "2q", 0, 0, 0.3285], ["Zn", "2r", 0, 0.5, 0.1775]], "relaxed_in": "r²SCAN", "starting_structure": "a guess, made by putting other elements into a known structure and scaling its cell"}, "ground_state": {"method": "r²SCAN", "program": "dft", "energy_above_hull_meV_per_atom": 107, "magnetic_order": "antiferromagnetic"}, "notes_on_the_results": {"notes": ["By Löwdin's projections, Co1's d orbitals hold 7.75 electrons, and dxy + dx²−y² − (dxz + dyz)/2 − dz² is −0.01, with z along the axis of Vzz; Co2's d orbitals hold 7.85 electrons, and dxy + dx²−y² − (dxz + dyz)/2 − dz² is −0.08, with z along the axis of Vzz. These counts move charge from anions to cations, so they compare only between sites with like neighbours, and to about 0.03 electron. A positive imbalance makes Vzz more positive, but uneven p orbitals, which aren't counted, often outweigh it.", "At La1, La2, Zn1, Zn2 and Zn3, a coarser mesh of k-points may change the gradient by up to a quarter, or by 0.04 × 10²¹ V/m² where it is small."]}, "run_times": {"this_property": ["r²SCAN single point with electric field gradients, 2 runs (24 atoms, spin-polarised): 89 s (224 k-points) and 2.3 min (540 k-points) on 16 vCPUs (AMD EPYC).", "r²SCAN single point (24 atoms, 224 k-points, spin-polarised): 98 s on 16 vCPUs (AMD EPYC).", "Together these used 87 vCPU-minutes."]}}